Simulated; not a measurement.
{"formula": "ScAlWO6", "space_group": "P-31c", "property": "refractive index and optical absorption", "method": {"name": "r²SCAN by independent particles, moved to HSE06's gap, without excitons, local fields, phonons or spin–orbit coupling", "program": "dft", "known_error": "In our tests on 54 crystals with direct gaps over 1.2 eV, it missed the refractive index measured below the gap by 3% on average, while Abbe numbers were about a quarter too high, and absorption near the edge was often only half the measured."}, "notes": ["If p, d or f levels of W form a band edge, spin–orbit coupling mixes them, which can brighten a weak or forbidden transition, though not one that parity forbids, and can shrink the spread between polarisations.", "The onsets share the error of HSE06's gap. In our tests on 35 oxides of early transition metals to which it gave over 4 eV, HSE06's gap was always wider than the measured one, mostly an edge of absorption, by 1.0 eV on average.", "The remaining notes are on the crystal's structure and ground state.", "In a wide-gap oxide of Ti, V, Nb, Ta, Mo or W, the gap in r²SCAN is typically 0 to 15% below the measured edge of absorption, by our tests."], "caution": "Some of these results are doubtful; see the notes after them.", "values": {"refractive_index_at_long_wavelengths": 2.15, "electronic_permittivity": 4.62, "refractive_index_at_589_nm": 2.22, "refractive_index_at_589_nm_by_polarisation": {"across c": 2.24, "along c": 2.18}, "birefringence_at_long_wavelengths": 0.059, "birefringence_at_589_nm": 0.057, "abbe_number": 23, "onset_of_direct_absorption_at_1_per_μm_eV": 4.43, "onset_above_band_gap_eV": 0.05, "onset_of_direct_absorption_at_10_per_μm_eV": 4.66, "direct_absorption_at_589_nm_per_μm": 0, "efficiency_of_an_ideal_solar_cell_0.5_μm_thick_by_direct_absorption_percent": 0.0}, "structure": {"cell": {"a": 4.943, "c": 9.129}, "sites": [["Sc", "2b", 0, 0, 0], ["Al", "2c", "1/3", "2/3", 0.25], ["W", "2d", "2/3", "1/3", 0.25], ["O", "12i", 0.0024, 0.3542, 0.1363]], "relaxed_in": "r²SCAN", "starting_structure": "a calculated one from the Alexandria database"}, "ground_state": {"method": "r²SCAN", "program": "dft", "energy_above_hull_meV_per_atom": 44, "magnetic_order": "none"}, "notes_on_the_results": {"notes": ["Every transition is moved up by 1.06 eV, which makes the least direct gap 4.41 eV, as in HSE06. The band gap in HSE06 is 4.38 eV, and without phonons nothing is absorbed between the two.", "The transition across r²SCAN's least direct gap, at Γ, is weak: its Kane energy 2|p|²/m is 1.00 eV, as a mean over polarisations (0.37 across c and 2.3 along c). That is summed over the 3 transitions within about 0.03 eV of the lowest. The first transition at that point whose mean Kane energy is 1 eV or more lies 0.37 eV higher.", "Some polarisation reaches 1 per μm at 4.41 eV, and at 4.52 eV all of them do, a spread of 0.12 eV. By axis, it is first reached at 4.52 eV across c and 4.41 eV along c.", "Up to 11 eV, the mean ε₂, smoothed, has peaks of 5.5 at 5.1 eV, 6.0 at 6.0 eV, 5.8 at 6.7 eV and 4.6 at 9.7 eV.", "Spin–orbit coupling, which is left out, narrows the least direct gap by 0.09 eV, and may move the onsets by as much."]}, "run_times": {"this_property": ["HSE06 single point with band energies (18 atoms, 32 k-points, bands at 2 k-points): 17 s on 16 vCPUs (AMD EPYC).", "r²SCAN single point with independent-particle optics, 2 runs (18 atoms, 108 k-points): 11 s (1 k-point for the optics, 47 empty bands) and 6.7 min (66 empty bands) on 4 vCPUs (AMD EPYC).", "Together these used 32 vCPU-minutes."]}}